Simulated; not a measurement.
{"formula": "YH2", "space_group": "Fm-3m", "property": "the formation energy and the cohesive energy", "method": {"name": "the RPA on formation and cohesion, starting from the crystal as relaxed in r²SCAN", "program": "VASP 6.6.1", "as_run": ["VASP calculated the energy by the RPA, with exact exchange, on r²SCAN's orbitals, for the structure that r²SCAN relaxed, and moved no atom."], "by_quantity": ["formation energy, cohesive energy: RPA"], "in_general": "Exact exchange plus correlation in the random-phase approximation (RPA), on r²SCAN's orbitals, for the relaxed crystal, its elements and most free atoms, without vibrations. It takes metals and magnets. In our tests it missed 41 measured formation enthalpies by 0.05 eV per atom on average, and r²SCAN by 0.07. Twelve light insulators' cohesive energies were 0.1 to 0.4 eV per atom below the measurements in Goldzak et al. (2022). VASP gives the exchange and correlation energies. In a second check, our DFT code repeats them for the crystal and most elements, but no free atom. Our own scripts combine and extrapolate runs with several cutoffs, k-meshes, boxes and frozen cores.", "caveats": ["The error is judged from the changes with the k-mesh and from tests against a second program. The cohesive energy's error also has an allowance for the free atoms, which is largest, and partly a guess, for an open d shell. Both errors leave out the RPA's own error.", "The RPA's orbitals, r²SCAN's and not PBEsol's, were chosen here partly because they matched measured energies and volumes slightly better, in tests that may have included this crystal."]}, "notes": ["VASP calculated the energy by the RPA, with exact exchange, on r²SCAN's orbitals, for the structure that r²SCAN relaxed, and moved no atom.", "The error is judged from the changes with the k-mesh and from tests against a second program. The cohesive energy's error also has an allowance for the free atoms, which is largest, and partly a guess, for an open d shell. Both errors leave out the RPA's own error. Between two forms of one formula the elements cancel, which usually leaves an error of 0.01 to 0.025 eV per atom. The calculations went as far as 216 k-points for YH₂."], "values": {"formation_energy_by_the_RPA_in_eV_per_atom": -0.76, "cohesive_energy_by_the_RPA_in_eV_per_atom": 3.74}, "structure": {"cell": {"a": 5.201}, "sites": [["Y", "4a", 0, 0, 0], ["H", "8c", 0.25, 0.25, 0.25]], "relaxed_in": "r²SCAN", "starting_structure": "a measured one from the Crystallography Open Database"}, "notes_on_the_results": {"notes": ["Formation energy by the RPA: −0.76 ± 0.03 eV per atom, from hcp Y (space group P6_3/mmc) and H₂ molecules, whose energies were found beforehand. Solid Y is as r²SCAN+rVV10 relaxed it.", "r²SCAN itself gives a formation energy of −0.799 eV per atom. From the RPA's forms of the elements, without the false moments that it gives metallic Y, it would give about −0.81.", "Cohesive energy by the RPA: 3.74 ± 0.10 eV per atom, from free atoms, without zero-point motion. For comparison, it gives 4.3 ± 0.3 for hcp Y and 2.32 for H₂ molecules, in eV per atom.", "r²SCAN itself gives a cohesive energy of 3.73 eV per atom. On the same structure as the RPA, exact exchange alone gives 2.6 eV per atom."], "on_the_method": {"uncertainty_of_the_calculation": {"formation energy": "0.03 eV per atom", "cohesive energy": "0.1 eV per atom"}}}, "run_times": {"this_calculation": ["Choice of k-meshes: 1 s on 4 vCPUs (Intel Xeon).", "VASP, r²SCAN ground state (3 atoms, 18×18×18 k-mesh): 39 s on 16 vCPUs (Intel Xeon).", "VASP, RPA@r²SCAN total energy with its ground state (3 atoms, 3×3×3 k-mesh, 460 eV cutoff, all bands, 307 eV response cutoff): 55 s on 16 vCPUs (Intel Xeon).", "VASP, RPA@r²SCAN total energy at reduced cutoffs with its ground state, 3 runs (3 atoms, 380 eV cutoff, bands to 220 eV, 150 eV response cutoff): from 30 s (3×3×3 k-mesh) to 1.8 min (6×6×6 k-mesh) on 16 vCPUs, summing to 3.1 min.", "Together these used 74 vCPU-minutes."]}}